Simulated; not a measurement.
{"formula": "LiMnInCl4", "space_group": "P2_1/m", "property": "effective masses", "method": {"name": "r²SCAN+U+rVV10 without spin–orbit coupling or phonons, as the bare bands' conductivity masses, averaged over each edge's carriers at 300 K", "program": "The DFT code and BoltzTraP2 26.3.1", "known_error": "We have no test on magnets, whose masses depend strongly on the functional and the U."}, "notes": ["The layers lie in the ab plane.", "A carrier's mass is the harmonic mean over directions.", "The distance to the next band is the least at one k-point, among the states within 0.1 eV of the edge.", "Spin–orbit coupling on its heavy atoms can change the masses markedly.", "The moments are held in their order, which a real crystal may have lost at 300 K. Another order, even of nearly the same energy, can halve or double a heavy mass.", "These masses can depend strongly on the U, and with the same U two codes differed by a quarter in one of our tests. Real carriers in such a crystal may hop as small polarons, which are left out.", "Coordinates of k are in the reciprocal axes of the conventional cell.", "The remaining notes are on the crystal's structure and ground state.", "In our tests on five chlorides and bromides, the gap in r²SCAN with a U was up to 1.5 eV too narrow.", "r²SCAN+U+rVV10 can choose the wrong magnetic order, or give one to a crystal that really has none."], "caution": "The crystal's structure or ground state is in some doubt; see the notes after the results.", "values": {"electron_mass_mₑ": 1.9, "electron_masses_by_direction_mₑ": {"along b": 1.3, "at 15° from the normal to the bc plane": 2.0, "at 15° from c": 3.5}, "electron_mass_within_layers_mₑ": 1.6, "electron_density_of_states_mass_mₑ": 2.7, "effective_density_of_conduction_states_at_300_K_per_cm3": 1.1e+20, "conduction_bottom_at": "near k = (0.5, 0.38, 0)", "distance_to_the_next_conduction_band_of_its_spin_eV": 0.05, "hole_mass_mₑ": 2.7, "hole_masses_by_direction_mₑ": {"along c": 1.5, "along b": 2.4, "normal to the bc plane": 20}, "hole_mass_within_layers_mₑ": 4.2, "hole_density_of_states_mass_mₑ": 4.8, "effective_density_of_valence_states_at_300_K_per_cm3": 2.6e+20, "valence_top_at": "near k = (0.28, 0.5, −0.54)", "distance_to_the_next_valence_band_of_its_spin_eV": 0.0}, "structure": {"cell": {"a": 6.309, "b": 6.703, "c": 7.98, "beta": 97.82}, "sites": [["Li", "2e", 0.1435, 0.25, 0.3099], ["Mn", "2e", 0.6705, 0.25, 0.4467], ["In", "2e", 0.3125, 0.25, 0.9044], ["Cl", "2e", 0.0509, 0.25, 0.5795], ["Cl", "2e", 0.8107, 0.25, 0.1598], ["Cl", "4f", 0.3987, -0.0053, 0.3036]], "relaxed_in": "r²SCAN+U+rVV10 (U = 1.7 eV on Mn)", "starting_structure": "a calculated one from the Alexandria database"}, "ground_state": {"method": "r²SCAN+U+rVV10", "program": "dft", "energy_above_hull_meV_per_atom": 81, "magnetic_order": "antiferromagnetic"}, "notes_on_the_results": {"notes": ["The remaining notes are on the crystal's structure and ground state.", "The crystal's relaxation moved far from the starting structure."]}, "run_times": {"this_property": ["r²SCAN+U+rVV10 single point with band energies, 7 runs (14 atoms, 120 k-points, spin-polarised): from 26 s (bands at 2 k-points) to 2.9 min (bands at 320 k-points) on 16 vCPUs, summing to 7.2 min.", "BoltzTraP2, band interpolation and Boltzmann transport (14 atoms, 12 bands, 623 irreducible k-points): 25 s on 4 vCPUs (Intel Xeon).", "Together these used 1.9 vCPU-hours."]}}